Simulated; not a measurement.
{"material": "amorphous Sr₀.₈Si₀.₂O₁.₂ on monolayer MoS₂", "family": "amorphous insulators on monolayer channels", "design": {"channel": "MoS2", "host": "Sr", "guest": "Si", "share": 0.2, "nitrogen": 0}, "what": "one periodic stack of amorphous Sr₀.₈Si₀.₂O₁.₂ and monolayer MoS₂, with two interfaces", "formula": "Mo12Sr40H8O64S24Si10", "method": "A stack is periodic, with one perfect trigonal prismatic sheet of 12 formula units between the two faces of a film of the insulator. The film was melted and quenched alone by the learned potential PET-MAD, with every mass set to 25 u, and four hydrogens on each face, which extra anions balance (two H₂O in an oxide). Restraints kept it within 21 Å, the anions apart, and each hydrogen on an anion near its face. That potential, with D3's dispersion, laid the sheet on the film and set the stack's height. Then r²SCAN+rVV10 relaxed its atoms for up to about eight steps at Γ, and r²SCAN at one other k-point lined up the sheet and the film's middle by the potentials at their atoms. The insulator's edges are medians over 6 cells of the glass alone, which PET-MAD quenched and r²SCAN relaxed. They are from PBE0 with 1/ε∞ of exact exchange, in one snapshot of PET-MAD's zero-point and 300 K vibrations. The sheet is cut from the 2H crystal, as r²SCAN+rVV10 relaxes that. Its edges are the free sheet's in HSE06, each moved as spin–orbit coupling moves r²SCAN's. The code is our DFT code, but for the crystal, the spin–orbit shifts and the glass's ε∞, which are VASP's.", "check_against_measurements": {"summary": "This method failed its check, against 20 barriers for holes by photoemission on MoS₂ and WS₂ of one or more layers. A change of insulator was 1.31 eV off (root mean square), where 0.5 was allowed and predicting no change gives 1.28. The values were 1.0 eV off, and the worst, one each of TiO₂ and ZnO, 2.5 eV. Three changes of channel on silica were 0.95 eV off, against 0.57. Six conduction edges by internal photoemission were from 0.4 eV too low to 1.4 eV too high. These figures are from before hydrogen was tethered to the anions in the melt. The channel's gap, which the barrier for electrons subtracts, is unchecked, as are the density, the permittivity and the bonds.", "properties": {}}, "caveats": ["The barriers rest on the dipoles of the film's faces, which the potential and the assumed amount of hydrogen set, and the standard errors leave that out. The potential feels no long-range field, and nothing keeps a film unpolarised. So a stack's barriers are for the film's middle, between faces whose own can differ by 2 eV. An insulator that is grown on a sheet may meet it quite differently, and its screening of the sheet's gap isn't included.", "A stack has a gap if r²SCAN gives it over 0.3 eV at its one k-point. The others are averaged in, and the mean is unsound if they are the majority.", "By our own rule, a cell is partly crystallised if its cations' strongest Bragg peak is over half a perfect crystal's. Glassy ones have 0.15 to 0.4 of it, and some lie between.", "The hybrid's gaps of these glasses can miss those of real films by about 2 eV either way. Silica's is 9.9 eV against a measured 8.9 (Afanas'ev and Stesmans, 2000).", "The quick quench leaves defects in some films, such as molecules of water, or silicon with under four anions."], "this_stack": {"electron_barrier_ev": null, "hole_barrier_ev": null, "r2scan_gap_at_one_k_point_ev": 0.078}, "mean_of_all_stacks": {"electron_barrier_ev": null, "hole_barrier_ev": null, "percent_with_a_gap": 6.25}, "partly_crystallised": false, "strongest_bragg_peak_of_the_cations": 0.257, "closest_pair_across_without_hydrogen": {"atoms": "S–Sr", "angstrom": 3.01}, "hydrogens_on_no_anion": 0, "oxygens_with_two_or_more_hydrogens": 0, "silicons_with_under_four_anions": 0, "quench_ps": 15.6, "structure_from_learned_potential": {"lattice_angstrom": [[11.0, 0.0, 0.0], [-5.5, 9.526, 0.0], [0.0, 0.0, 26.359]], "sites_fractional": [["Mo", 0.1708, 0.6818, 0.0574], ["S", 0.8374, 0.3497, 0.9974], ["S", 0.8411, 0.3517, 0.115], ["Mo", 0.3379, 0.0149, 0.0585], ["S", 0.0048, 0.6824, 0.9981], ["S", 0.005, 0.682, 0.1165], ["Mo", 0.1739, 0.1834, 0.057], ["S", 0.8357, 0.8475, 0.9994], ["S", 0.8387, 0.8504, 0.1167], ["Mo", 0.3376, 0.5147, 0.0578], ["S", 0.005, 0.1814, 0.9978], ["S", 0.0043, 0.1826, 0.1131], ["Mo", 0.5055, 0.85, 0.058], ["S", 0.1735, 0.517, 0.9977], ["S", 0.1699, 0.5146, 0.1159], ["Mo", 0.504, 0.3501, 0.0589], ["S", 0.1724, 0.0152, 0.9986], ["S", 0.1711, 0.0162, 0.1165], ["Mo", 0.6716, 0.6822, 0.0588], ["S", 0.3398, 0.3501, 0.9988], ["S", 0.3369, 0.3489, 0.1174], ["Mo", 0.8353, 0.0141, 0.057], ["S", 0.5056, 0.6832, 0.9997], ["S", 0.5043, 0.6822, 0.117], ["Mo", 0.6726, 0.1821, 0.0574], ["S", 0.3386, 0.8494, 0.9993], ["S", 0.3377, 0.8475, 0.1167], ["Mo", 0.8388, 0.5167, 0.0571], ["S", 0.5049, 0.1846, 0.0005], ["S", 0.5057, 0.1826, 0.1172], ["Mo", 0.0044, 0.8479, 0.0576], ["S", 0.6696, 0.5156, 0.9997], ["S", 0.6729, 0.516, 0.1172], ["Mo", 0.0053, 0.351, 0.0557], ["S", 0.67, 0.0146, 0.9981], ["S", 0.6721, 0.0157, 0.1167], ["O", 0.2529, 0.0157, 0.7197], ["Si", 0.7544, 0.815, 0.7566], ["Sr", 0.8887, 0.0131, 0.6164], ["Sr", 0.7919, 0.65, 0.4508], ["Sr", 0.5064, 0.7224, 0.6839], ["Sr", 0.9342, 0.6696, 0.82], ["O", 0.3277, 0.5258, 0.737], ["Sr", 0.9507, 0.1579, 0.7352], ["O", 0.6855, 0.6696, 0.7246], ["O", 0.1934, 0.2092, 0.2493], ["Sr", 0.3555, 0.1055, 0.3091], ["O", 0.4996, 0.8367, 0.4634], ["O", 0.2054, 0.3816, 0.8232], ["O", 0.6668, 0.7907, 0.8092], ["O", 0.7535, 0.212, 0.2213], ["Si", 0.0675, 0.4314, 0.3166], ["O", 0.0498, 0.7969, 0.4546], ["Si", 0.7304, 0.6754, 0.5837], ["O", 0.2244, 0.2402, 0.7463], ["Sr", 0.9998, 0.114, 0.3493], ["Sr", 0.8841, 0.3162, 0.8652], ["O", 0.0941, 0.0882, 0.6689], ["Sr", 0.2061, 0.0483, 0.4284], ["Sr", 0.2361, 0.7277, 0.4517], ["O", 0.2878, 0.9537, 0.5933], ["Si", 0.2786, 0.9347, 0.7702], ["O", 0.7331, 0.5276, 0.5795], ["O", 0.7471, 0.0149, 0.3855], ["O", 0.3813, 0.8202, 0.6465], ["O", 0.1394, 0.4856, 0.4651], ["Sr", 0.5791, 0.7589, 0.3878], ["O", 0.2987, 0.2434, 0.8852], ["O", 0.0528, 0.1552, 0.4402], ["O", 0.8953, 0.1364, 0.8215], ["O", 0.0221, 0.5383, 0.3408], ["O", 0.8648, 0.9889, 0.2613], ["O", 0.7325, 0.9303, 0.7217], ["O", 0.9198, 0.2563, 0.5868], ["Si", 0.8123, 0.3868, 0.7279], ["Sr", 0.2856, 0.3899, 0.4287], ["O", 0.0661, 0.5778, 0.8701], ["O", 0.0465, 0.0518, 0.549], ["O", 0.4144, 0.1103, 0.4811], ["Sr", 0.4896, 0.0727, 0.6711], ["Sr", 0.3368, 0.4189, 0.2889], ["O", 0.3789, 0.2434, 0.6649], ["O", 0.4031, 0.536, 0.892], ["Sr", 0.5777, 0.3461, 0.5086], ["O", 0.9295, 0.8362, 0.8851], ["O", 0.9232, 0.6841, 0.2579], ["Sr", 0.272, 0.6537, 0.8144], ["O", 0.1089, 0.9768, 0.3334], ["Si", 0.2401, 0.1498, 0.6979], ["Sr", 0.0638, 0.0593, 0.8404], ["Sr", 0.9164, 0.3541, 0.4227], ["O", 0.5818, 0.4556, 0.2663], ["O", 0.4305, 0.9486, 0.76], ["Sr", 0.039, 0.8336, 0.5465], ["Sr", 0.6357, 0.9943, 0.8128], ["Sr", 0.6545, 0.6964, 0.8889], ["Sr", 0.4635, 0.6327, 0.5216], ["O", 0.344, 0.3705, 0.527], ["O", 0.5097, 0.7401, 0.2995], ["Sr", 0.6872, 0.0415, 0.296], ["O", 0.7122, 0.5155, 0.8698], ["Sr", 0.0926, 0.2936, 0.5211], ["Sr", 0.0693, 0.9635, 0.2421], ["Sr", 0.0064, 0.7468, 0.3552], ["Sr", 0.4792, 0.9723, 0.5324], ["O", 0.7497, 0.748, 0.5279], ["Sr", 0.9098, 0.4591, 0.6169], ["Sr", 0.3983, 0.0485, 0.8958], ["O", 0.5362, 0.5578, 0.4408], ["O", 0.1477, 0.4875, 0.2624], ["Sr", 0.5844, 0.3149, 0.8102], ["Sr", 0.7181, 0.731, 0.2727], ["O", 0.9222, 0.8747, 0.7675], ["Si", 0.3013, 0.3982, 0.7714], ["O", 0.3517, 0.2758, 0.3654], ["Sr", 0.8163, 0.9891, 0.4759], ["O", 0.9229, 0.2809, 0.3081], ["Sr", 0.9965, 0.2321, 0.2246], ["O", 0.7036, 0.0062, 0.5659], ["O", 0.0978, 0.6993, 0.6213], ["O", 0.639, 0.2895, 0.7216], ["Sr", 0.551, 0.0643, 0.411], ["Si", 0.7692, 0.175, 0.5576], ["O", 0.2887, 0.7353, 0.5514], ["O", 0.6567, 0.2195, 0.5788], ["Si", 0.3383, 0.3921, 0.8625], ["Sr", 0.5953, 0.4203, 0.3711], ["Sr", 0.7838, 0.398, 0.2776], ["Sr", 0.0038, 0.7862, 0.6915], ["O", 0.4334, 0.4173, 0.8067], ["O", 0.1678, 0.4048, 0.3538], ["O", 0.1541, 0.7718, 0.7683], ["O", 0.627, 0.1748, 0.8648], ["O", 0.2694, 0.0148, 0.8198], ["O", 0.4286, 0.8413, 0.8728], ["O", 0.61, 0.2132, 0.3317], ["Sr", 0.6108, 0.4704, 0.6714], ["Sr", 0.2824, 0.1689, 0.5757], ["O", 0.865, 0.7826, 0.6182], ["Sr", 0.2974, 0.7438, 0.2943], ["O", 0.8449, 0.4189, 0.7883], ["O", 0.7961, 0.1981, 0.4963], ["O", 0.5817, 0.6422, 0.6097], ["O", 0.8863, 0.3117, 0.6991], ["O", 0.2863, 0.9215, 0.24], ["O", 0.8529, 0.5316, 0.697], ["O", 0.739, 0.4168, 0.4394], ["O", 0.3279, 0.8894, 0.3683], ["Si", 0.2613, 0.7927, 0.605], ["O", 0.7617, 0.6869, 0.3592], ["H", 0.9818, 0.676, 0.2333], ["H", 0.5535, 0.4141, 0.2331], ["H", 0.7047, 0.1869, 0.1895], ["H", 0.3199, 0.9289, 0.2059], ["H", 0.0977, 0.6137, 0.9037], ["H", 0.4212, 0.7879, 0.9028], ["H", 0.9563, 0.8259, 0.9188], ["H", 0.7156, 0.4747, 0.9016]]}, "structure_after_r2scan": {"lattice_angstrom": [[11.0, 0.0, 0.0], [-5.5, 9.526, 0.0], [0.0, 0.0, 26.359]], "sites_fractional": [["Mo", 0.2166, 0.6926, 0.0601], ["S", 0.8836, 0.3609, 0.9998], ["S", 0.8853, 0.3607, 0.1179], ["Mo", 0.3837, 0.027, 0.0599], ["S", 0.0512, 0.6943, 0.0005], ["S", 0.0507, 0.6938, 0.1192], ["Mo", 0.2201, 0.1956, 0.0587], ["S", 0.883, 0.8599, 0.0016], ["S", 0.8855, 0.8625, 0.1197], ["Mo", 0.3834, 0.5263, 0.0599], ["S", 0.0513, 0.1934, 0.9994], ["S", 0.0539, 0.1948, 0.1168], ["Mo", 0.5528, 0.8619, 0.0606], ["S", 0.219, 0.5284, 1.0], ["S", 0.2163, 0.5257, 0.1191], ["Mo", 0.5495, 0.3617, 0.0601], ["S", 0.2173, 0.0266, 1.0], ["S", 0.2178, 0.029, 0.1187], ["Mo", 0.7181, 0.6941, 0.0611], ["S", 0.3853, 0.3628, 0.9998], ["S", 0.3828, 0.36, 0.1194], ["Mo", 0.884, 0.0276, 0.0594], ["S", 0.552, 0.6946, 0.0019], ["S", 0.5501, 0.6934, 0.1198], ["Mo", 0.7177, 0.1932, 0.0593], ["S", 0.3847, 0.8589, 0.0017], ["S", 0.3839, 0.8603, 0.1192], ["Mo", 0.8846, 0.5281, 0.0597], ["S", 0.5507, 0.1955, 0.0009], ["S", 0.5504, 0.1939, 0.1184], ["Mo", 0.0509, 0.8606, 0.0599], ["S", 0.7172, 0.5285, 0.0012], ["S", 0.7177, 0.5264, 0.1196], ["Mo", 0.052, 0.3615, 0.0584], ["S", 0.7172, 0.0265, 0.0001], ["S", 0.7193, 0.0289, 0.1192], ["O", 0.2593, 0.042, 0.724], ["Si", 0.7489, 0.82, 0.7526], ["Sr", 0.8833, 0.001, 0.6156], ["Sr", 0.7795, 0.6358, 0.4482], ["Sr", 0.5063, 0.7346, 0.6769], ["Sr", 0.9026, 0.6551, 0.8122], ["O", 0.3419, 0.5487, 0.7352], ["Sr", 0.949, 0.1633, 0.7335], ["O", 0.6748, 0.6757, 0.7205], ["O", 0.1718, 0.2068, 0.2372], ["Sr", 0.342, 0.0902, 0.311], ["O", 0.4786, 0.8216, 0.4654], ["O", 0.1875, 0.4057, 0.815], ["O", 0.6663, 0.7948, 0.8064], ["O", 0.7268, 0.2114, 0.222], ["Si", 0.0507, 0.426, 0.3144], ["O", 0.0327, 0.7978, 0.4479], ["Si", 0.7336, 0.6666, 0.5818], ["O", 0.2298, 0.2641, 0.7414], ["Sr", 0.9795, 0.1088, 0.3492], ["Sr", 0.8871, 0.3149, 0.8625], ["O", 0.0872, 0.093, 0.6696], ["Sr", 0.1937, 0.0501, 0.4289], ["Sr", 0.2158, 0.7213, 0.4518], ["O", 0.2327, 0.9392, 0.6129], ["Si", 0.2816, 0.9572, 0.7728], ["O", 0.7292, 0.5149, 0.5792], ["O", 0.7326, 0.0143, 0.3879], ["O", 0.4011, 0.8397, 0.6263], ["O", 0.117, 0.4783, 0.4629], ["Sr", 0.5702, 0.7582, 0.3881], ["O", 0.2226, 0.2513, 0.8882], ["O", 0.0373, 0.1596, 0.4395], ["O", 0.8904, 0.131, 0.8198], ["O", 0.009, 0.5363, 0.3385], ["O", 0.8477, 0.9869, 0.2597], ["O", 0.7268, 0.9372, 0.7192], ["O", 0.9039, 0.2478, 0.5895], ["Si", 0.7908, 0.3816, 0.7314], ["Sr", 0.2671, 0.388, 0.4276], ["O", 0.0526, 0.5833, 0.8636], ["O", 0.0346, 0.051, 0.5439], ["O", 0.3901, 0.0951, 0.4898], ["Sr", 0.4804, 0.0788, 0.6692], ["Sr", 0.3125, 0.4007, 0.2858], ["O", 0.3724, 0.2489, 0.6589], ["O", 0.3674, 0.545, 0.8927], ["Sr", 0.5952, 0.3225, 0.5126], ["O", 0.9046, 0.8148, 0.8827], ["O", 0.9029, 0.6807, 0.2548], ["Sr", 0.2548, 0.6685, 0.8024], ["O", 0.0911, 0.9772, 0.3292], ["Si", 0.2389, 0.1642, 0.6952], ["Sr", 0.0442, 0.0418, 0.8401], ["Sr", 0.8975, 0.3358, 0.4205], ["O", 0.5621, 0.4504, 0.2677], ["O", 0.4165, 0.9411, 0.7576], ["Sr", 0.036, 0.8339, 0.5402], ["Sr", 0.633, 0.9942, 0.8085], ["Sr", 0.6256, 0.6817, 0.8825], ["Sr", 0.4714, 0.6224, 0.5195], ["O", 0.3244, 0.3702, 0.5242], ["O", 0.5041, 0.7548, 0.3004], ["Sr", 0.6672, 0.0363, 0.2972], ["O", 0.6818, 0.4999, 0.8694], ["Sr", 0.0785, 0.2975, 0.5228], ["Sr", 0.0526, 0.9603, 0.2396], ["Sr", 0.995, 0.7473, 0.3528], ["Sr", 0.4627, 0.9485, 0.5369], ["O", 0.7507, 0.7365, 0.5252], ["Sr", 0.9109, 0.4578, 0.6247], ["Sr", 0.4065, 0.0172, 0.8999], ["O", 0.523, 0.5514, 0.4381], ["O", 0.1301, 0.4795, 0.2599], ["Sr", 0.5513, 0.2928, 0.8136], ["Sr", 0.7018, 0.7265, 0.2726], ["O", 0.9159, 0.8783, 0.7627], ["Si", 0.3002, 0.4165, 0.7697], ["O", 0.328, 0.262, 0.365], ["Sr", 0.8127, 0.9877, 0.4786], ["O", 0.9046, 0.2757, 0.3075], ["Sr", 0.9656, 0.224, 0.2221], ["O", 0.6992, 0.9932, 0.5644], ["O", 0.1173, 0.6724, 0.6438], ["O", 0.6181, 0.2894, 0.724], ["Sr", 0.5351, 0.0563, 0.4143], ["Si", 0.7524, 0.1611, 0.5614], ["O", 0.2183, 0.7506, 0.5487], ["O", 0.6315, 0.1903, 0.5856], ["Si", 0.295, 0.4005, 0.8625], ["Sr", 0.5723, 0.4108, 0.3717], ["Sr", 0.7665, 0.3968, 0.2811], ["Sr", 0.0183, 0.8035, 0.6893], ["O", 0.4103, 0.4185, 0.8134], ["O", 0.1514, 0.3981, 0.3512], ["O", 0.1426, 0.8027, 0.7749], ["O", 0.6237, 0.1643, 0.868], ["O", 0.3041, 0.0492, 0.8237], ["O", 0.4247, 0.8203, 0.8703], ["O", 0.592, 0.2049, 0.3342], ["Sr", 0.6038, 0.4732, 0.6715], ["Sr", 0.276, 0.1645, 0.5702], ["O", 0.8725, 0.7734, 0.6144], ["Sr", 0.2809, 0.7346, 0.2957], ["O", 0.8196, 0.4032, 0.7919], ["O", 0.7691, 0.1951, 0.5], ["O", 0.5876, 0.6428, 0.6072], ["O", 0.8636, 0.3061, 0.7018], ["O", 0.2663, 0.9102, 0.2409], ["O", 0.8427, 0.5345, 0.7043], ["O", 0.7217, 0.4004, 0.4365], ["O", 0.3114, 0.8903, 0.3686], ["Si", 0.2395, 0.792, 0.6095], ["O", 0.745, 0.6766, 0.358], ["H", 0.9673, 0.6708, 0.2327], ["H", 0.5372, 0.4075, 0.2346], ["H", 0.6596, 0.1849, 0.195], ["H", 0.3016, 0.9168, 0.207], ["H", 0.0956, 0.6283, 0.8952], ["H", 0.3962, 0.7316, 0.8879], ["H", 0.9353, 0.7884, 0.9128], ["H", 0.7077, 0.4629, 0.8979]]}, "definitions": "The barrier for holes is the channel's valence edge less the insulator's, and that for electrons is the insulator's conduction edge less the channel's. By our own rule, the glass's valence edge passes over one filled level for every 20 anions, which in oxides usually puts it 0.2 to 0.7 eV under the highest, and with nitrogen can put it further. Its conduction edge passes over up to as many empty levels that are spread over fewer than ten atoms.", "notes_on_the_results": {"why_null": "Most of this design's stacks have no gap, so charge can cross their interfaces and pin the line-up. The mean barriers are left null, as are those of each stack with no gap."}, "run_times": ["r²SCAN and HSE06 on the channel in our DFT code, 2 runs (3 to 12 atoms): 8 to 30 s each on 16 vCPUs (AMD EPYC, Intel Xeon).", "melt, quench and vibrations of the glass with PET-MAD, 6 runs (99 atoms): 1,245 to 2,985 s each on 4 vCPUs (AMD EPYC).", "r²SCAN relaxation of the glass in our DFT code, 6 runs (99 atoms): 154 to 745 s each on 16 vCPUs (AMD EPYC, Intel Xeon).", "levels of the glass in our DFT code, once with HSE06 and twice with dielectric-dependent PBE0, 6 runs (99 atoms): 181 to 401 s each on 16 vCPUs (AMD EPYC, Intel Xeon).", "melt and quench of the film with PET-MAD, 16 runs (122 atoms): 2,081 to 2,317 s each on 4 vCPUs (AMD EPYC).", "relaxation of the sheet on the film with PET-MAD and D3, 16 runs (158 atoms): 270 to 605 s each on 4 vCPUs (AMD EPYC, Intel Xeon).", "r²SCAN+rVV10 relaxation of the stack in our DFT code, 16 runs (158 atoms): 66 to 121 s each on 16 vCPUs (AMD EPYC, Intel Xeon)."]}